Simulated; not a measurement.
{"formula": "CdIn2Se4", "space_group": "I-4", "property": "orbital make-up of the electronic states", "method": {"name": "r²SCAN+rVV10, with Löwdin's projections of the states", "program": "our DFT code", "known_error": "In our tests on 61 crystals, our DFT code and VASP agreed within 0.05 eV on a centre and 1 point on a share nine times in ten, but another choice of orbitals often changes a share by 10 to 60% of itself, and typically moves a centre by 0.1 eV, or by 0.3 for an early metal's d and 0.7 for a metal's p."}, "notes": ["Our DFT code projects the states on free atoms' orbitals, made orthogonal by Löwdin's method, and our own script averages over energy, so counts and shares are approximate.", "A shell's centre is the mean energy of the middle 80% of its filled states, over all its element's atoms, and its marks are the means around their 10% and 90% points. Its count includes its share of the bonds, so a formally empty shell has one too.", "In our tests against measurement (in arXiv:1505.05245 and arXiv:2007.11150), r²SCAN put the d states of Zn and Cd 1.6 to 3.2 eV too high.", "Energies are from the valence-band top, and states are counted down to −17 eV. A shell may have gaps between its marks, so its centre is a mean and needn't be a level. Weight in a distant band can pull a mark far out, and the centre too.", "The shares of the highest filled and the lowest empty state are means over any states that are degenerate with them. Those within 0.3 eV can differ, since a flatter band nearby can outweigh that state.", "The rest of the states lies in shells that aren't named, such as most elements' outer s, or in no orbital, as between the atoms. Most metals' empty p shells aren't projected on, so their neighbours' counts and shares take in part of that weight.", "These states are calculated without spin–orbit coupling, which would split In 5p and Se 4p.", "The remaining notes are on the crystal's structure and ground state.", "The gap in r²SCAN+rVV10 is typically 20 to 30% too narrow, by our tests."], "values": {"filled_shells": {"Cd 4d": {"electrons_per_atom": 10.0, "centre_eV": -7.81, "lower_mark_eV": -7.9, "upper_mark_eV": -7.7}, "In 5s": {"electrons_per_atom": 1.0, "centre_eV": -5.76, "lower_mark_eV": -12.4, "upper_mark_eV": -3.7}, "In 5p": {"electrons_per_atom": 1.6, "centre_eV": null, "lower_mark_eV": null, "upper_mark_eV": -1.3}, "Se 4p": {"electrons_per_atom": 4.7, "centre_eV": -1.99, "lower_mark_eV": -4.6, "upper_mark_eV": -0.5}}, "shares_within_0.3_eV_of_the_valence_band_top_percent": {"Se 4p": 93, "In 5p": 2, "Cd 4d": 1, "the rest": 4}, "shares_within_0.3_eV_of_the_conduction_band_bottom_percent": {"Se 4p": 34, "In 5s": 32, "In 5p": 1, "the rest": 33}, "shares_of_the_highest_filled_state_percent": {"Se 4p": 94, "Cd 4d": 2, "In 5p": 1, "the rest": 3}, "shares_of_the_lowest_empty_state_percent": {"In 5s": 34, "Se 4p": 29, "the rest": 37}}, "structure": {"cell": {"a": 5.881, "c": 11.56}, "sites": [["Cd", "2a", 0, 0, 0], ["In", "2b", 0, 0, 0.5], ["In", "2c", 0, 0.5, 0.25], ["Se", "8g", 0.2245, 0.2673, 0.6377]], "relaxed_in": "r²SCAN+rVV10", "starting_structure": "a calculated one from the Materials Project"}, "ground_state": {"method": "r²SCAN+rVV10", "program": "our DFT code", "energy_above_hull_meV_per_atom": 0, "magnetic_order": "none"}, "notes_on_the_results": {"notes": ["Part of In 5p lies far down, among the s bands, which pull its lower mark down to −12.3 eV, and can pull its centre too, which comes out at −4.91 eV, so neither is given as a value."]}, "run_times": {"this_property": ["Our DFT code, r²SCAN+rVV10 single point with density of states (7 atoms, 5×5×5 k-mesh, 11×11×11 k-mesh for the density of states): 25 s on 16 vCPUs (AMD EPYC)."]}}